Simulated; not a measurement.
{"formula": "UOs2", "space_group": "P6_3/mmc", "property": "Bader charges", "method": {"name": "r²SCAN, with Bader's analysis of the density", "program": "our DFT code", "known_error": "In our tests on over 100 crystals, our DFT code's and VASP's mean charges of an element differed by 0.01 e in the median, and by about 0.3 e at most, in perchlorates, where our DFT code's match a calculation with all the electrons."}, "notes": ["Sites are numbered by element in the order of the structure's list, and are given only where an element's atoms differ by 0.05 e or more.", "A Bader charge is not an oxidation state: in a salt it's usually smaller, and in an alloy it also counts how the atoms share the space.", "Our own script averages the atoms' charges, and gives any maximum of the density on a bond between two like atoms of a non-metal or metalloid to those atoms.", "Electrons between the atoms, as in an electride, count as an atom's unless the density has a maximum there.", "The values leave out spin–orbit coupling.", "The remaining notes are on the crystal's structure and ground state.", "A partly filled 5f shell has several states in r²SCAN, and a calculation can end in one that is up to 0.1 eV per atom above the lowest, with another gap and another ranking of the magnetic orders. In our tests, r²SCAN's volumes for metals with moments on uranium ran from 4% too small to 7% too large.", "DFT can miss strong correlation in the 5f bands of uranium, so the real states at the Fermi level may be quite different.", "r²SCAN can give a metal moments that are too large, or that the real one lacks, and can choose the wrong order."], "caution": "The crystal's structure or ground state is in some doubt; see the notes after the results.", "values": {"mean_charges_e": {"U": 1.39, "Os": -0.7}, "charges_of_unlike_sites_e": {"Os1": -0.63, "Os2": -0.72}, "mean_basin_volumes_Å3": {"U": 18.2, "Os": 17.4}}, "structure": {"cell": {"a": 5.333, "c": 8.622}, "sites": [["U", "4f", "1/3", "2/3", 0.0694], ["Os", "2a", 0, 0, 0], ["Os", "6h", 0.83, 0.66, 0.25]], "relaxed_in": "r²SCAN", "starting_structure": "a calculated one from the Materials Project"}, "ground_state": {"method": "r²SCAN", "program": "our DFT code", "energy_above_hull_meV_per_atom": 27, "magnetic_order": "ferromagnetic"}, "notes_on_the_results": {"notes": ["The remaining notes are on the crystal's structure and ground state.", "The ground state's moments on uranium are the spins alone, without the orbital moments that spin–orbit coupling brings. The real moments on uranium, and their order, may be quite different, and in many such metals they vanish."]}, "run_times": {"this_property": ["Our DFT code, r²SCAN single point with Bader charges (12 atoms, 600 k-points, spin-polarised): 49 s on 16 vCPUs (AMD EPYC)."]}}